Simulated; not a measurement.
{"formula": "LaFe2Al3", "space_group": "Cmcm", "property": "magnetic ground state among collinear orders", "method": {"name": "r²SCAN", "program": "dft", "known_error": "On metals of V to Ni other than oxides and halides in our tests, it told rightly whether a magnet has a net moment or is an antiferromagnet in 82 of 96, made strong magnets' net moments 14% too large on average, and gave moments to 13 of 22 that have no magnetic order. Its competing phases and elements may have used any of our builds. Put on one zero, their energies agreed within 0.13 meV per atom in nine of ten, but about one magnetic run in fifty ended in another state."}, "notes": ["The moments are spins alone, and a site's is that within a sphere whose radius is about 0.4 of its atom's shortest bond.", "A label such as Al2 counts that element's sites, in the structure's order.", "r²SCAN puts the magnetic metals Cr, Fe and Co too low in energy beside many of their compounds, so one that has been made can seem unstable, most of all where that element is among its competing phases.", "Plain r²SCAN's moments in the antiferromagnetic metals that we tested were about right where the measured ones are large, but 1 to 2 μB too high where those are about 2 μB or less. Plain r²SCAN also gives moments, small or large, to many metals that have no magnetic order."], "caution": "Some of these results are doubtful; see the notes after them.", "structure": {"cell": {"a": 10.289, "b": 8.266, "c": 5.079}, "sites": [["La", "4c", 0, 0.1695, 0.25], ["Fe", "8e", 0.2939, 0, 0], ["Al", "4c", 0, 0.5612, 0.25], ["Al", "8g", 0.1981, 0.7705, 0.25]], "relaxed_in": "r²SCAN", "starting_structure": "a calculated one from the Alexandria database"}, "values": {"magnetic_order": "antiferromagnetic", "kind_of_order_is_decided_in_this_method": true, "net_moment_μB_per_formula_unit": 0.0, "site_moments_μB": {"Fe": [2.4, -2.4], "Al2": [0.06, -0.06, 0.0]}, "list_of_orders": [{"order": "the ground state's order (spins opposed in none of the Fe–Fe pairs at 2.53 Å, half at 4.21 Å and all at 4.29 Å)", "energy_meV_per_magnetic_atom": -21}, {"order": "spins opposed in none of the Fe–Fe pairs at 2.53 Å, all at 4.21 Å and all at 4.29 Å", "energy_meV_per_magnetic_atom": -13.1}, {"order": "spins opposed in none of the Fe–Fe pairs at 2.53 Å, none at 4.21 Å and all at 4.29 Å", "energy_meV_per_magnetic_atom": -12.6}, {"order": "spins opposed in none of the Fe–Fe pairs at 2.53 Å, half at 4.21 Å and none at 4.29 Å", "energy_meV_per_magnetic_atom": -0.1}, {"order": "parallel spins", "energy_meV_per_magnetic_atom": 0}, {"order": "spins opposed in all of the Fe–Fe pairs at 2.53 Å, all at 4.21 Å and all at 4.29 Å", "energy_meV_per_magnetic_atom": 172}]}, "ground_state": {"method": "r²SCAN", "program": "dft", "energy_above_hull_meV_per_atom": 51}, "notes_on_the_results": {"notes": ["By their coarse meshes of k-points, the list's energies can be several meV off.", "Spins are parallel out to 2.54 Å, and opposed in 2/3 of the Fe–Fe pairs at 4.23 Å and in 2/3 at 4.94 Å. The spins form (110) layers 2.7 to 3.8 Å apart, two up and two down.", "This is the lowest state found from 23 collinear starts. The list's distances and energies, per Fe, are from rougher runs with fewer k-points, on the structure relaxed from parallel spins. With the two compared states relaxed and with the full k-points, this state lies 36 meV per Fe below parallel spins. The list leaves out further states, from +8.2 up.", "In its magnetic order, a distortion shifts atoms by up to 0.02 Å, which is averaged out in the structure that is given."]}}